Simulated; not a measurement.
{"formula": "KAg3Te2", "space_group": "C2/m", "property": "band gap under pressure", "method": {"name": "r²SCAN+rVV10, from cells of slightly less and more volume with the shape and atoms relaxed, at 0 K", "program": "dft", "known_error": "In our tests of r²SCAN on nine mostly stiff crystals without moments, the gap's dE/d ln V was on average 1.0 eV from the measured one and its dE/dP 7 meV per GPa, though a soft crystal's error per GPa can be many times that."}, "notes": ["The slopes leave out spin–orbit coupling, which can change them.", "The remaining notes are on the crystal's structure and ground state.", "r²SCAN+rVV10 puts Cu's and Ag's filled d levels too high, so such a compound's gap is typically 0.6 to 1.1 eV too narrow, and can close."], "caution": "Some of these results are doubtful; see the notes after them.", "structure": {"cell": {"a": 17.296, "b": 4.528, "c": 9.074, "beta": 113.85}, "sites": [["K", "4i", 0.1337, 0, 0.0481], ["Ag", "4i", 0.0618, 0, 0.414], ["Ag", "4i", 0.3078, 0, 0.5405], ["Ag", "4i", 0.4129, 0, 0.3707], ["Te", "4i", 0.206, 0, 0.7134], ["Te", "4i", 0.4806, 0, 0.7848]], "relaxed_in": "r²SCAN+rVV10", "starting_structure": "a calculated one from the Materials Project"}, "values": {"gap_slope_with_pressure_meV_per_GPa": 0.5, "gap_slope_with_log_volume_eV": -0.02, "least_direct_gap_slope_with_log_volume_eV": -0.85, "hydrostatic_bulk_modulus_GPa": 31.3}, "ground_state": {"method": "r²SCAN+rVV10", "program": "dft", "energy_above_hull_meV_per_atom": 0, "band_gap_eV": 0.52, "band_gap_with_spin_orbit_eV": 0.46, "magnetic_order": "none"}, "notes_on_the_results": {"notes": ["With 2% less and more volume (steps of 0.02 in ln V), and the shape and atoms relaxed, the pressure changes by +0.66 and −0.59 GPa, which is a bulk modulus of 31.3 GPa. Each 1% of volume changes a by 0.26%, b by 0.26% and c by 0.44%, and the angles too.", "The r²SCAN+rVV10 gap changes by 0 meV when squeezed and by −1 meV when stretched, so dE/d ln V is −0.02 eV and dE/dP is 0.5 meV per GPa.", "The least direct gap changes by +17 meV when squeezed and by −17 meV when stretched, so its dE/d ln V is −0.85 eV and its dE/dP is 27.1 meV per GPa.", "In this method a strain lowers the structure's energy, so it is mechanically unstable, and these results are for it with its symmetry kept.", "A slope of under 1 eV in the volume is within the method's error, so even its sign is unsure.", "The remaining notes are on the crystal's structure and ground state.", "Learned potentials relaxed some other structures of this formula and put them higher, and DFT didn't calculate them, so one may still be lower."]}, "run_times": {"this_property": ["r²SCAN+rVV10 relaxation in a fixed cell, 9 runs (12 atoms, 135 k-points): from 17 s (3 steps) to 24 s (4 steps) on 16 vCPUs (AMD EPYC), summing to 3.0 min.", "r²SCAN+rVV10 single point with band energies, 3 runs (12 atoms, 80 k-points, bands at 41 k-points): 11 to 12 s each on 16 vCPUs (AMD EPYC), summing to 35 s.", "Together these used 58 vCPU-minutes."]}}